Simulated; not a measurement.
{"formula": "Li4MnTaO6", "space_group": "C2", "property": "magnetic ordering temperature, exchange couplings and magnons", "method": {"name": "r²SCAN+U (U = 1.7 eV on Mn) fit to collinear orders' energies, with a classical Monte Carlo", "program": "The DFT code and UppASD 6.0.2", "known_error": "On oxides and fluorides with a U it was mostly too low, and came within a quarter of the measured ordering temperature for 7 of 9 in our first test but only 1 of 11 in a second, where it gave 0.1 to 2 times the measured one, and it was far too high for a ferromagnetic iodide."}, "notes": ["These values belong to the calculated collinear order, which may well not be the real one, and another order would have others.", "The couplings are from the energies of collinear orders, with the relaxed crystal held. 10 runs were made, in cells of up to 24 atoms. The k-meshes have 45 to 48 points.", "They are fitted to E = −Σ J e·e over pairs of unit vectors, so a positive J favours parallel spins. There are 5 couplings, out to 6.7 Å, which take in those of longer bonds. They have as many terms as there are energies, so nothing tests the fit.", "The Curie–Weiss temperature is much rougher than an ordering temperature, and can have the wrong sign where couplings compete.", "A coupling's neighbours are the number of such pairs that an atom of its first site has, on average.", "With the same couplings, quantum spins S would have mean-field and Curie–Weiss temperatures (S + 1)/S times as large as these classical ones.", "With a U the couplings and magnons may still be too strong. Classical spins order too low, which can hide that in the temperature.", "The values leave out spin–orbit coupling.", "The remaining notes are on the crystal's structure and ground state.", "In our tests on oxides, the gap in r²SCAN with a U missed measured ones by 0.5 eV on average, and was about as often too wide as too narrow.", "r²SCAN+U can choose the wrong magnetic order, or give one to a crystal that really has none."], "caution": "The crystal's structure or ground state is in some doubt; see the notes after the results.", "values": {"curie_temperature_K": 6.2, "mean_field_temperature_K": 8.2, "curie_weiss_temperature_K": 8.2, "model_keeps_the_order": true, "magnon_bandwidth_meV": 1.7, "spin_wave_stiffness_meV_Å2": 4.7, "exchange_stiffness_pJ_per_m": 0.07, "mean_spins_with_what_they_induce_μB": {"Mn": 4.0}, "chief_couplings": [{"pair": "Mn–Mn", "distance_Å": 5.08, "neighbours": 2, "J_meV": 0.21}, {"pair": "Mn–Mn", "distance_Å": 5.08, "neighbours": 2, "J_meV": 0.07}, {"pair": "Mn–Mn", "distance_Å": 5.17, "neighbours": 4, "J_meV": 0.31}, {"pair": "Mn–Mn", "distance_Å": 5.97, "neighbours": 2, "J_meV": -0.03}, {"pair": "Mn–Mn", "distance_Å": 6.68, "neighbours": 4, "J_meV": 0.1}]}, "structure": {"cell": {"a": 5.079, "b": 9.017, "c": 5.079, "beta": 108.01}, "sites": [["Li", "2a", 0, 0, 0], ["Li", "2a", 0, 0.3158, 0], ["Li", "2a", 0, 0.6671, 0], ["Li", "2b", 0, 0.1653, 0.5], ["Mn", "2b", 0, 0.8331, 0.5], ["Ta", "2b", 0, 0.5024, 0.5], ["O", "4c", 0.2378, 0.4877, 0.2601], ["O", "4c", 0.2314, 0.6554, 0.7375], ["O", "4c", 0.2438, 0.8395, 0.2802]], "relaxed_in": "r²SCAN+U (U = 1.7 eV on Mn)", "starting_structure": "a calculated one from the Open Quantum Materials Database"}, "ground_state": {"method": "r²SCAN+U", "program": "dft", "energy_above_hull_meV_per_atom": 32, "magnetic_order": "ferromagnetic", "kind_of_order_is_decided_in_this_method": false}, "notes_on_the_results": {"notes": ["All of one atom's couplings add up to: Mn +2.13 meV.", "In the model this order is stable against every small turn, so no spiral, canting or other order lies lower.", "The magnons are from linear spin-wave theory without anisotropy. Their stiffness is the geometric mean of three principal values that run from 2.7 to 8.3 meV Å².", "The remaining notes are on the crystal's structure and ground state.", "The magnetic order is undecided, since the lowest states are too close to rank with confidence.", "The gap depends on the order: in r²SCAN+U and on the same k-points, another state, with opposed spins and no net moment, has a gap that is 0.23 eV wider."]}, "run_times": {"this_property": ["r²SCAN+U single point, 6 runs (24 atoms, spin-polarised): from 52 s (45 k-points) to 60 s (48 k-points) on 4 vCPUs (Intel Xeon), summing to 5.5 min.", "r²SCAN+U single point, 4 runs (24 atoms, 48 k-points, spin-polarised): 17 to 32 s each on 16 vCPUs (Intel Xeon), summing to 93 s.", "UppASD, classical Heisenberg Monte Carlo temperature scan with the model's ground state and spin waves (1 spin and 7 couplings per cell, supercells of some thousands of spins): 22 s on 16 vCPUs (AMD EPYC).", "Together these used 53 vCPU-minutes."]}}